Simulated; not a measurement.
{"formula": "RaAuF6", "space_group": "P-1", "property": "refractive index and optical absorption", "method": {"name": "r²SCAN by independent particles, moved to HSE06's gap, without excitons, local fields, phonons or spin–orbit coupling", "program": "dft", "known_error": "We have no test on magnets, and in our tests on 54 other crystals with direct gaps over 1.2 eV, it missed the refractive index measured below the gap by 3% on average."}, "notes": ["Spin–orbit coupling, which is left out, narrows the band gap by an estimated 0.07 eV, and may move the onsets by as much.", "The onsets share the error of HSE06's gap. We have no test on such magnets, and in our tests on 44 magnetic insulators of 3d metals HSE06 missed the measured gap by 0.7 eV on average.", "The remaining notes are on the crystal's structure and ground state.", "Nearly all the compounds of Ra from which the hull is built are copies of like elements' compounds, so a missing competing phase is likelier than usual.", "r²SCAN can choose the wrong magnetic order, or give one to a crystal that really has none."], "caution": "Some of these results are doubtful; see the notes after them.", "structure": {"cell": {"a": 4.786, "b": 5.107, "c": 5.212, "alpha": 95.82, "beta": 98.1, "gamma": 98.21}, "sites": [["Ra", "1a", 0, 0, 0], ["Au", "1h", 0.5, 0.5, 0.5], ["F", "2i", 0.1621, 0.5623, 0.2762], ["F", "2i", 0.2739, 0.1708, 0.5595], ["F", "2i", 0.4327, 0.7397, 0.8444]], "relaxed_in": "r²SCAN", "starting_structure": "a guess, made by putting other elements into another crystal's structure, with its cell estimated from like compounds, by learned potentials and a fit to DFT's volumes"}, "values": {"refractive_index_at_long_wavelengths": 1.79, "electronic_permittivity": 3.19, "refractive_index_at_589_nm": 1.87, "refractive_index_at_589_nm_by_polarisation": {"at 39° from b": 1.77, "perpendicular to the bc plane": 1.8, "at 45° from c": 2.02}, "birefringence_at_long_wavelengths": 0.143, "birefringence_at_589_nm": 0.257, "abbe_number": null, "onset_of_direct_absorption_at_1_per_μm_eV": 2.66, "onset_above_band_gap_eV": 0.05, "onset_of_direct_absorption_at_10_per_μm_eV": 2.66, "direct_absorption_at_589_nm_per_μm": 0, "efficiency_of_an_ideal_solar_cell_0.5_μm_thick_by_direct_absorption_percent": 4.3}, "ground_state": {"method": "r²SCAN", "program": "dft", "energy_above_hull_meV_per_atom": 0, "magnetic_order": "antiferromagnetic"}, "notes_on_the_results": {"notes": ["Every transition is moved up by 1.38 eV, which makes the least direct gap 2.66 eV, as in HSE06. The band gap in HSE06 is 2.61 eV, and without phonons nothing is absorbed between the two.", "The transition across r²SCAN's least direct gap is forbidden or nearly so: its Kane energy 2|p|²/m is under 0.01 eV. No transition at that point up to 3.0 eV higher has a mean Kane energy of 1 eV. But absorption is strong just above that gap, so the transition across the least direct gap doesn't describe the edge.", "The polarisations' onsets lie close together: their spread, from where one reaches 1 per μm to where all do, is 0.02 eV.", "Up to 10 eV, the mean ε₂, smoothed by 0.1 eV, has peaks of 4.8 at 4.9 eV, 1.8 at 6.3 eV and 6.6 at 7.3 eV.", "The mean index rises by 0.2011 from 656 to 486 nm, for an Abbe number of 4.3, which doesn't count, since the crystal absorbs at or near those wavelengths.", "Sunlight (AM1.5G) offers 4.9 mA/cm² above the band gap of 2.61 eV, of which a film 500 nm thick on a mirror, with no reflection at its front, absorbs 2.0 by direct transitions. With only the radiative loss of a perfect absorber with that gap, a film's efficiency would be 4.3%. That is as uncertain as the absorption near the edge.", "The shift exceeds the gap that it corrects, so the strength of the absorption near the edge is uncertain. Where that absorption is strong, the index is uncertain too, even at long wavelengths. In a magnet one shift for all transitions is crude, and those within an ion's own shell, which colour many such crystals, are missing. If p, d or f levels of Au form a band edge, spin–orbit coupling mixes them, which can brighten a weak or forbidden transition, though not one that parity forbids.", "The remaining notes are on the crystal's structure and ground state.", "Without a U, the gap in r²SCAN of a compound with moments on an open d shell can be several times too narrow."]}, "run_times": {"this_property": ["HSE06 single point with band energies (16 atoms, 32 k-points, bands at 9 k-points, spin-polarised): 71 s on 32 vCPUs (Intel Xeon).", "r²SCAN single point with independent-particle optics, 2 runs (16 atoms, 168 k-points, spin-polarised): 25 s (1 k-point for the optics, 32 empty bands) and 13 min (62 empty bands, k·p interpolation between the k-points) on 16 vCPUs (AMD EPYC).", "Together these used 4.2 vCPU-hours."]}}